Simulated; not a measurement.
{"series": "Substitutional Au at the prismatic ⟨a⟩ edge dislocation in hcp elements", "what_changes": "the host", "about": "These values are gathered from the members' own records, and the series may have further members that aren't given here. A pair of members is compared in the methods that have both. The methods disagree on it if two put it in opposite orders, each by more than any stated margin, and it's otherwise too close to tell if one is within that margin. Signs are counted likewise. A percentage is null where the mean size is within the margin. Agreement between methods doesn't show that they're right.", "quantities": [{"quantity": "the binding energy at the best place found, in eV (positive for attraction)", "methods_and_checks": ["Plane-wave PAW DFT, on periodic arrays of dislocations 1 to 4 nm apart. PBEsol relaxed the structures, or RPBE those of Fe, Co and Ni, and the other methods are single points. This kind of calculation narrowly missed its check against measurements. r²SCAN gave 9 of 13 bindings within a factor of 1.5 (median error 18%), while H in Al, N in Fe, O in Ta and Ag in Al were 36 to 70% too weak. Differences between like cases had 13 of 16 signs right, but a median error of 53%, where 50% was allowed. That covers only the hosts Al, Fe, Ni, Cu, Ag, Ta and W."], "members": [{"member": "Ti"}, {"member": "Co", "note": "Its record lists doubts."}, {"member": "Zr", "r²SCAN": 0.9}]}]}